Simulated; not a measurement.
{"formula": "SrGeSe3", "space_group": "C2/m", "property": "effective masses", "method": {"name": "r²SCAN+rVV10 without spin–orbit coupling or phonons, as the bare bands' conductivity masses, averaged over each edge's carriers at 300 K", "program": "The DFT code and BoltzTraP2 26.3.1", "known_error": "In our tests against HSE06 with spin–orbit coupling, r²SCAN's mean masses were 8% off for the electrons of 12 semiconductors and 13% off for the holes of nine, which were mostly too light."}, "notes": ["A carrier's mass is the harmonic mean over directions.", "The distance to the next band is the least at one k-point, among the states within 0.1 eV of the edge.", "Coordinates of k are in the reciprocal axes of the conventional cell.", "The remaining notes are on the crystal's structure and ground state.", "The gap in r²SCAN+rVV10 is typically 20 to 30% too narrow, by our tests."], "values": {"electron_mass_mₑ": 0.34, "electron_masses_by_direction_mₑ": {"at 17° from the normal to the bc plane": 0.23, "along b": 0.36, "at 17° from c": 0.61}, "electron_density_of_states_mass_mₑ": 0.34, "effective_density_of_conduction_states_at_300_K_per_cm3": 4.9e+18, "conduction_bottom_at": "Γ", "distance_to_the_next_conduction_band_eV": 0.07, "hole_mass_mₑ": 0.84, "hole_masses_by_direction_mₑ": {"at 7° from [101]": 0.6, "along b": 1.0, "at 26° from c": 1.1}, "hole_density_of_states_mass_mₑ": 0.83, "effective_density_of_valence_states_at_300_K_per_cm3": 1.9e+19, "valence_top_at": "zone-boundary point k = (1, 0, 0)", "distance_to_the_next_valence_band_eV": 0.44}, "structure": {"cell": {"a": 12.201, "b": 9.441, "c": 4.78, "beta": 92.18}, "sites": [["Sr", "4i", 0.2093, 0, 0.7664], ["Ge", "4g", 0, 0.3249, 0], ["Se", "4i", 0.3961, 0, 0.247], ["Se", "8j", 0.1356, 0.2067, 0.2558]], "relaxed_in": "r²SCAN+rVV10", "starting_structure": "a calculated one from the Alexandria database"}, "ground_state": {"method": "r²SCAN+rVV10", "program": "dft", "energy_above_hull_meV_per_atom": 63, "magnetic_order": "none"}, "run_times": {"this_property": ["r²SCAN+rVV10 single point with band energies, 5 runs (10 atoms, 32 k-points): from 7 s (bands at 66 k-points) to 19 s (bands at 320 k-points) on 16 vCPUs (AMD EPYC), summing to 73 s.", "r²SCAN+rVV10 single point with band energies (10 atoms, 32 k-points, bands at 5 k-points): 12 s on 4 vCPUs (AMD EPYC).", "BoltzTraP2, band interpolation and Boltzmann transport (10 atoms, 4 bands, 588 irreducible k-points): 34 s on 4 vCPUs (AMD EPYC).", "Together these used 23 vCPU-minutes."]}}